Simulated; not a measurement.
{"formula": "CaYPt2In4", "space_group": "Amm2", "property": "Bader charges", "method": {"name": "r²SCAN, with Bader's analysis of the density", "program": "our DFT code", "known_error": "In our tests on over 100 crystals, our DFT code's and VASP's mean charges of an element differed by 0.01 e in the median, and by about 0.3 e at most, in perchlorates, where our DFT code's match a calculation with all the electrons."}, "notes": ["Sites are numbered by element in the order of the structure's list, and are given only where an element's atoms differ by 0.05 e or more.", "A Bader charge is not an oxidation state: in a salt it's usually smaller, and in an alloy it also counts how the atoms share the space.", "Our own script averages the atoms' charges, and gives any maximum of the density on a bond between two like atoms of a non-metal or metalloid to those atoms.", "Electrons between the atoms, as in an electride, count as an atom's unless the density has a maximum there.", "The values leave out spin–orbit coupling."], "structure": {"cell": {"a": 7.688, "b": 4.421, "c": 10.507}, "sites": [["Ca", "2a", 0, 0, 0], ["Y", "2b", 0.5, 0, 0.1411], ["Pt", "2a", 0, 0, 0.2845], ["Pt", "2b", 0.5, 0, 0.8559], ["In", "4c", 0.1995, 0, 0.7117], ["In", "4c", 0.3003, 0, 0.4299]], "relaxed_in": "r²SCAN", "starting_structure": "a calculated one from the Open Quantum Materials Database"}, "values": {"mean_charges_e": {"Ca": 1.39, "Y": 1.71, "Pt": -1.67, "In": 0.06}, "charges_of_unlike_sites_e": {"Pt1": -1.59, "Pt2": -1.75}, "mean_basin_volumes_Å3": {"Ca": 14.0, "Y": 17.0, "Pt": 27.4, "In": 23.2}}, "ground_state": {"method": "r²SCAN", "program": "our DFT code", "energy_above_hull_meV_per_atom": 8, "magnetic_order": "none"}, "run_times": {"this_property": ["Our DFT code, r²SCAN single point with Bader charges (8 atoms, 540 k-points): 44 s on 4 vCPUs (AMD EPYC)."]}}